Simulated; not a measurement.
{"title": "The resistivity that dilute W adds to RhSi", "method": "Plane-wave PAW DFT in our DFT code, at 570 eV with a Fermi–Dirac smearing of 0.1 eV. In a small cell of 64 sites, r²SCAN relaxed each defect from one or more shaken starts with no symmetry, and the lowest end was searched for lower electronic and magnetic states in each functional but LAK, which is run without spin, and only where r²SCAN finds no moment. A moment that gains under 0.01 eV is dropped. That form, and up to two within 0.2 eV of it, were then relaxed with their symmetry held in a large cell of 192 sites at the crystal's own lattice, which chose between them. The resistivity is that of a lone defect in the infinite metal, to all orders in the large cell's self-consistent potential (on 3×3×3 k-points), and is averaged over its equivalent sites and orientations. One at.% is one defect for each 100 of the crystal's atoms. PBEsol, RPBE and LAK take the same structure, scaled to their own volume of the crystal. It's the cold, dilute limit, with no phonons, clusters or Kondo effect, and with no spin–orbit coupling unless that is named.", "our tests": "In our r²SCAN tests on about ten symmetric defects in six good metals, a denser mesh or a smearing of 0.04 eV changed the resistivity by at most 2%, and a cell of half the size by at most 4% (or 5% for one very weak scatterer). On 28 impurities' places, about twice as many fresh starts of the same kinds found nothing lower by more than about 0.01 eV, but other kinds of start often did. The functionals' spread is no bound on the error. Where H, B, C, N, O, F, P, S, Cl or Ar stands for a host atom, it was also searched from farther off that site. That found a lower form or pair at about one site in five, as their records say. Other guests had that search only in a few roomy hosts. About 600 of the searched sites also had a wider search in VASP, which led to a still lower form or pair at about 4% of them, so some of the rest probably have one too.", "lab check": "This method passed its lab check on elemental metals. The main method differed from the measured residual resistivities of 67 solutes and vacancies, in 12 elemental metals, by 30% on average, where our limit for passing is 35%. The 6 vacancies were off by a factor of 1.6 on average (5 too high), and the 12 solutes in cobalt by a factor of 1.6 on average (11 too low). The worst was a magnetic solute, too low by a factor of 4.9 in r²SCAN, but within a quarter in three other functionals. The main method differed from 6 less certain values, among them Ru's only two, by a factor of 2.3 on average. We found no measurement for Rh, Ir or a compound.", "host": {"formula": "RhSi", "structure": "MnP type", "space group": "Pnma (62)", "a, b and c in r²SCAN, Å": [5.545, 3.095, 6.372]}, "defects": [{"defect": "W on the Si site", "the added resistivity in the dilute limit, in µΩ·cm per at.%, as a mean over directions": {"r²SCAN": 154.0, "PBEsol": 153.0, "RPBE": 161.0, "LAK": 162.0}, "the methods' range, as % of their mean": 6, "that resistivity along each axis, in r²SCAN": {"a": 319.0, "b": 40.6, "c": 102.0}, "that resistivity from the small cell, in r²SCAN": {"relaxed": 122.0, "with the host's atoms left on their sites": 112.0, "relaxed, with spin–orbit coupling": 126.0}, "the relaxed defect, in r²SCAN": {"nearest atoms' distances from it, Å (and those of their sites in the perfect crystal)": ["2 Rh at 2.41 (2.26)", "1 Rh at 2.49 (2.59)", "1 Rh at 2.56 (2.62)", "2 Rh at 2.61 (2.53)", "2 Si at 2.73 (2.63)"], "largest move of a host atom, Å": 0.23, "distance from the site's middle, Å": 0.21, "swelling of the crystal at a fixed number of sites, Å³, from the stress": 7.4, "Bader charge, e": 1.15, "host atoms' median Bader charges, e": {"Si": 0.81, "Rh": -0.81}}, "search": {"starts": 1}, "doubts": ["Some of these results are doubtful; see the notes after them."], "notes_on_the_results": {"doubts": ["Defects add very much in this crystal, as they do in semimetals. The value is only the slope at vanishing concentration, with the pure, cold crystal's Fermi level. A whole at.% would shift and blur the bands, and may add far less, as it may at room temperature.", "The small cell's value is 21% lower, so the large one's may not have converged."]}}, {"defect": "W on the Rh site", "the added resistivity in the dilute limit, in µΩ·cm per at.%, as a mean over directions": {"r²SCAN": 263.0, "PBEsol": 272.0, "RPBE": 287.0, "LAK": 257.0}, "the methods' range, as % of their mean": 11, "that resistivity along each axis, in r²SCAN": {"a": 604.0, "b": 50.1, "c": 134.0}, "that resistivity from the small cell, in r²SCAN": {"relaxed": 262.0, "with the host's atoms left on their sites": 249.0, "relaxed, with spin–orbit coupling": 261.0}, "the relaxed defect, in r²SCAN": {"nearest atoms' distances from it, Å (and those of their sites in the perfect crystal)": ["2 Si at 2.48 (2.47)", "1 Si at 2.49 (2.43)", "2 Si at 2.52 (2.45)", "1 Si at 2.52 (2.50)", "1 Rh at 2.82 (2.79)", "1 Rh at 2.94 (2.91)", "2 Rh at 2.96 (2.97)", "2 Rh at 3.06 (3.10)"], "largest move of a host atom, Å": 0.07, "distance from the site's middle, Å": 0.08, "swelling of the crystal at a fixed number of sites, Å³, from the stress": 3.6, "Bader charge, e": 0.36, "host atoms' median Bader charges, e": {"Si": 0.81, "Rh": -0.81}}, "search": {"starts": 1}, "doubts": ["Some of these results are doubtful; see the notes after them."], "notes_on_the_results": {"doubts": ["Defects add very much in this crystal, as they do in semimetals. The value is only the slope at vanishing concentration, with the pure, cold crystal's Fermi level. A whole at.% would shift and blur the bands, and may add far less, as it may at room temperature."]}}], "where it sits": {"about": "Each place's energy over the lowest one's, in eV, with any host atom that it replaces returned to the crystal. Vibrations are left out, and this doesn't say how much dissolves. The energies depend on the host's chemical potentials, and are given at the two outer bounds, where one of its own point defects costs nothing. A compound that forms a second phase first can stop an eV or more short of either. A functional is left out if those defects lack it, or if in it they would form by themselves. A place that is lowest at both bounds is lowest at any composition, and otherwise these don't settle it.", "at the bound that is rich in Rh": {"on the Si site": {"r²SCAN": 0.0, "PBEsol": 0.0, "RPBE": 0.0}, "on the Rh site": {"r²SCAN": 2.39, "PBEsol": 2.33, "RPBE": 2.17}}, "at the bound that is rich in Si": {"on the Si site": {"r²SCAN": 3.82, "PBEsol": 3.7, "RPBE": 3.51}, "on the Rh site": {"r²SCAN": 0.0, "PBEsol": 0.0, "RPBE": 0.0}}, "halfway between those": {"on the Si site": {"r²SCAN": 0.72, "PBEsol": 0.68, "RPBE": 0.67}, "on the Rh site": {"r²SCAN": 0.0, "PBEsol": 0.0, "RPBE": 0.0}}}, "series": ["The resistivity of W in place of an atom in conductors for wiring (those whose own defects typically add over 60 µΩ·cm per at.%)", "The resistivity of foreign atoms on the Si site of RhSi", "The resistivity of foreign atoms on the Rh site of RhSi"], "structures, in r²SCAN": {"crystal": {"primitive vectors, Å": [[0.0, -3.0947, 0.0], [-5.545, 0.0, 0.0], [0.0, 0.0, -6.3721]], "atoms, Å": ["Si -1.7534 -2.3211 -0.3642", "Si -3.7915 -0.7737 -6.008", "Si -4.5259 -2.3211 -2.8219", "Si -1.0191 -0.7737 -3.5502", "Rh -2.7604 -2.3211 -4.4763", "Rh -2.7846 -0.7737 -1.8959", "Rh -5.5329 -2.3211 -5.0819", "Rh -0.0121 -0.7737 -1.2902"], "supercell, in primitive vectors": [[-3, 2, 0], [-3, -2, 0], [3, 0, 2]]}, "W on the Si site": {"place in the crystal, Å": [-1.753, -2.321, -0.364], "nearest atoms, from there": ["W -0.114 0 -0.171", "Rh 1.745 0 1.59", "Rh -0.997 0 2.161", "Rh -1.014 -1.778 -1.535", "Rh -1.014 1.778 -1.535", "Rh 1.734 -1.679 -0.919", "Rh 1.734 1.679 -0.919", "Si -2.077 1.647 0.765", "Si -2.077 -1.647 0.765", "Si 0.009 -3.224 0.034", "Si 0.009 3.224 0.034", "Si 0.741 1.57 3.154", "Si 0.741 -1.57 3.154", "Si -2.73 0 -2.388", "Si 2.736 0 -2.384", "Si 0.747 -1.588 -3.201", "Si 0.747 1.588 -3.201", "Si 3.508 -1.571 0.739", "Si 3.508 1.571 0.739", "Rh 1.765 -3.148 1.654", "Rh 1.765 3.148 1.654", "Rh -1.008 3.176 2.273", "Rh -1.008 -3.176 2.273", "Rh -3.775 0 1.654", "Rh -1.001 0 -4.026", "Rh -3.782 1.601 -0.928", "Rh -3.782 -1.601 -0.928"]}, "W on the Rh site": {"place in the crystal, Å": [-2.76, -2.321, -4.476], "nearest atoms, from there": ["W 0.063 0 0.05", "Si -1.036 -1.522 -1.569", "Si -1.036 1.522 -1.569", "Si -1.816 0 1.684", "Si 0.987 0 -2.29", "Si 1.792 -1.594 0.954", "Si 1.792 1.594 0.954", "Rh -2.804 0 -0.589", "Rh 2.813 0 -0.595", "Rh -0.026 -1.529 2.585", "Rh -0.026 1.529 2.585", "Rh 0.012 -3.057 -0.004", "Rh 0.012 3.057 -0.004", "Si -1.765 -3.079 1.651", "Si -1.765 3.079 1.651", "Si 1.014 3.089 -2.268", "Si 1.014 -3.089 -2.268", "Rh -0.029 1.575 -3.838", "Rh -0.029 -1.575 -3.838", "Si 3.808 0 1.655", "Rh -2.771 -3.076 -0.609", "Rh -2.771 3.076 -0.609", "Rh 2.787 3.114 -0.611", "Rh 2.787 -3.114 -0.611", "Si -3.821 1.545 0.934", "Si -3.821 -1.545 0.934", "Si 1.017 0 4.13"]}}, "run_times": ["r²SCAN relaxation of the perfect crystal in our DFT code (8 atoms): 25 s on 8 vCPUs (AMD EPYC).", "r²SCAN relaxations from several starts, without symmetry, in our DFT code, 2 runs (64 atoms): 648 to 1,052 s each on 16 vCPUs (Intel Xeon, Intel Xeon 6975P-C).", "r²SCAN search for lower electronic states in our DFT code, 2 runs (64 atoms): 380 to 921 s each on 16 vCPUs (AMD EPYC, Intel Xeon 6975P-C).", "PBEsol stresses of the perfect crystal, for its volume, in our DFT code (8 atoms): 35 s on 8 vCPUs (AMD EPYC).", "PBEsol search for lower electronic states in our DFT code, 2 runs (64 atoms): 180 to 407 s each on 16 vCPUs (AMD EPYC, Intel Xeon).", "RPBE stresses of the perfect crystal, for its volume, in our DFT code (8 atoms): 33 s on 8 vCPUs (AMD EPYC).", "RPBE search for lower electronic states in our DFT code, 2 runs (64 atoms): 218 to 630 s each on 16 vCPUs (AMD EPYC, Intel Xeon).", "r²SCAN relaxation in our DFT code, 2 runs (192 atoms): 414 to 702 s each on 16 vCPUs (AMD EPYC, Intel Xeon 6975P-C).", "r²SCAN residual resistivity in our DFT code, 6 runs (64 to 192 atoms): 333 to 1,299 s each on 16 vCPUs (Intel Xeon, Intel Xeon 6975P-C).", "PBEsol residual resistivity in our DFT code, 2 runs (192 atoms): 361 to 385 s each on 16 vCPUs (AMD EPYC).", "RPBE residual resistivity in our DFT code, 2 runs (192 atoms): 613 to 1,080 s each on 16 vCPUs (Intel Xeon, Intel Xeon Platinum 8488C).", "LAK stresses of the perfect crystal, for its volume, in our DFT code (8 atoms): 53 s on 8 vCPUs (AMD EPYC).", "LAK residual resistivity in our DFT code (192 atoms): 727 s on 16 vCPUs (Intel Xeon 6975P-C).", "r²SCAN+SOC residual resistivity in our DFT code, 2 runs (64 atoms): 1,165 to 2,025 s each on 16 vCPUs (AMD EPYC, Intel Xeon).", "r²SCAN single point on the perfect supercell in our DFT code, 2 runs (64 to 192 atoms): 18 to 45 s each on 16 vCPUs (AMD EPYC).", "PBEsol single point on the perfect supercell in our DFT code (192 atoms): 60 s on 16 vCPUs (Intel Xeon).", "RPBE single point on the perfect supercell in our DFT code (192 atoms): 29 s on 16 vCPUs (AMD EPYC).", "r²SCAN stresses of the perfect crystal, for its volume, in our DFT code (8 atoms): 57 s on 8 vCPUs (AMD EPYC).", "LAK residual resistivity in our DFT code, in which at least one calculation stopped for want of memory: 268 s on 16 vCPUs (AMD EPYC).", "LAK residual resistivity in our DFT code (192 atoms): 34 s on one H100."]}